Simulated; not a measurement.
{"molecule": "TiH(iPr)3", "what": "The cross section and rate for the ionisation of hydridotriisopropyltitanium by electrons, with its polarisability, in the gas", "formula": "C9H22Ti", "ligands": {"iPr": "isopropyl"}, "about": "Each species is calculated as one molecule in vacuum, in its lowest form found. Molecules are chosen to fill series, and some have never been made.", "series": ["The ions of MH(iPr)3, in the gas", "The ions of TiHX3, in the gas"], "method": {"structure": "The lowest form found of the neutral, a singlet, from starts that the learned potential OrbMol-v2 proposed. It was relaxed in ωB97X-D3(BJ), in PySCF.", "cross_section": "The binary-encounter-Bethe (BEB) model of Kim and Rudd (Phys. Rev. A 50, 3954), a formula with no fitted constant, on the binding and kinetic energies of Hartree–Fock orbitals from PySCF 2.15.1. Those are in def2-TZVP. The level with the largest share (94%) of the orbital that ωB97X-D3(BJ)'s ion lacks is moved to ωB97M-V's vertical ionisation energy, as is any that lies above that, and the others keep Hartree–Fock's energies, which are often too deep. The rates depend strongly on those levels, so they're rougher than the peak. It's the total over all the ions that a collision gives, but leaves out excitation followed by autoionisation. Orbitals of like energies are listed together. Atoms beyond Ne have that basis uncontracted, and SBKJC core potentials, after Huo and Kim (Chem. Phys. Lett. 319, 576). Ionisation from those cores is left out.", "on_G₀W₀'s_levels": "The same sum, on ωB97X-D3(BJ)'s orbitals in that basis, with their binding energies from PySCF's G₀W₀ (density-fitted, by analytic continuation), and with no level moved. Each estimates a band of the photoelectron spectrum, without spin–orbit coupling, though beyond about 20 eV a real band often breaks up into satellites. Levels that DFT puts deeper than 40 eV only keep DFT's energies, and are marked so. A level's make-up is Löwdin's, in the free atoms' orbitals.", "dipole_and_polarisability": "ωB97M-V without its VV10 term, in PySCF, with all electrons in x2c-TZVPPall and diffuse functions. The polarisability is the electronic part alone, from the dipole in small static fields."}, "checks_against_measurements": ["On 1 measured peak cross section of a transition metal's compound, BEB on Hartree–Fock's levels is off by 0.30 Å² (2.0%), but that is too few to judge. BEB on G₀W₀'s levels is off by 9.7%.", "The rates, and the cross sections away from the peak, aren't checked.", "On 23 measured first photoelectron bands of transition metals' compounds (mostly closed shells), G₀W₀ is off by a mean of 0.25 eV (2.6%) and at most 0.7 eV, which passes the limit of 5% that was set beforehand. Their deeper levels aren't checked.", "On 16 measured polarisabilities (of hydrides, halides, three metallocenes and OsO4), ωB97M-V is off by a mean of 0.31 Å³ (3.6%), which passes the limit of 6% that was set beforehand, as do its trends. It had no case like this one, so this counts as unchecked."], "doubts": ["Some of these results are doubtful; see the notes after them."], "vertical_ionisation_energy_eV": {"ωB97M-V": 8.31, "PBE0-D3(BJ)": 7.99, "r²SCAN-D4": 7.75, "B2GP-PLYP-D3(BJ)": 8.44}, "Hartree–Fock_orbitals_[binding_eV,kinetic_eV,electrons]": [[9.6, 34.6, 2, "moved to the ionisation energy"], [9.9, 47.3, 4], [11.1, 22.6, 2], [12.9, 31.5, 6], [13.2, 32.0, 6], [14.4, 27.1, 4], [14.7, 26.7, 2], [15.1, 27.7, 6], [15.8, 25.9, 4], [16.4, 24.5, 4], [16.8, 23.9, 4], [21.2, 33.9, 6], [25.3, 34.7, 6], [28.4, 34.8, 6], [51.1, 66.2, 6], [81.5, 37.5, 2], [305.2, 435.9, 18]], "BEB_cross_section_Å²": {"10 eV": 0.362, "12 eV": 1.29, "15 eV": 3.64, "20 eV": 9.97, "30 eV": 19.3, "50 eV": 27.0, "70 eV": 28.6, "100 eV": 27.8, "200 eV": 22.0, "500 eV": 12.9, "1000 eV": 7.79}, "its_peak": {"eV": 74, "Å²": 28.6}, "BEB_rate_coefficient_for_Maxwellian_electrons_m³_per_s": {"kT = 2 eV": {"value": 7.5e-16, "with_the_methods'_highest_and_lowest_ionisation_energies": [7.2e-16, 9.1e-16]}, "kT = 3 eV": {"value": 5.7e-15, "with_the_methods'_highest_and_lowest_ionisation_energies": [5.5e-15, 6.3e-15]}, "kT = 5 eV": {"value": 3.6e-14, "with_the_methods'_highest_and_lowest_ionisation_energies": [3.6e-14, 3.8e-14]}, "kT = 10 eV": {"value": 1.9e-13, "with_the_methods'_highest_and_lowest_ionisation_energies": [1.9e-13, 2e-13]}}, "on_G₀W₀'s_levels": {"G₀W₀_levels_[binding_eV,kinetic_eV,electrons,make-up]": [[8.6, 36.2, 2, "65% C 2p, 20% H 1s"], [8.6, 52.6, 4, "51% C 2p, 31% Ti 3d"], [9.9, 26.5, 2, "62% H 1s, 22% Ti 3d"], [12.0, 32.2, 6, "64% C 2p, 34% H 1s"], [12.3, 32.7, 6, "67% C 2p, 29% H 1s"], [13.6, 27.6, 6, "60% C 2p, 37% H 1s"], [14.0, 28.5, 6, "69% C 2p, 27% H 1s"], [14.6, 26.5, 4, "66% C 2p, 29% H 1s"], [15.1, 24.9, 4, "68% C 2p, 27% H 1s"], [15.5, 24.6, 4, "66% C 2p, 26% H 1s"], [18.7, 34.6, 4, "32% C 2s, 32% H 1s"], [18.7, 34.8, 2, "32% H 1s, 32% C 2s"], [22.2, 35.6, 6, "48% C 2s, 34% H 1s"], [24.4, 35.6, 6, "63% C 2s, 25% H 1s"], [43.7, 65.1, 6, "98% Ti 3p", "DFT's"], [69.0, 36.9, 2, "95% Ti 3s", "DFT's"], [279.3, 435.5, 18, "99% C 1s", "DFT's"]], "BEB_cross_section_Å²": {"10 eV": 0.622, "12 eV": 1.83, "15 eV": 5.32, "20 eV": 12.9, "30 eV": 23.3, "50 eV": 31.3, "70 eV": 32.7, "100 eV": 31.6, "200 eV": 24.7, "500 eV": 14.3, "1000 eV": 8.65}, "its_peak": {"eV": 70, "Å²": 32.7}, "BEB_rate_coefficient_for_Maxwellian_electrons_m³_per_s": {"kT = 2 eV": 1.1e-15, "kT = 3 eV": 7.8e-15, "kT = 5 eV": 4.8e-14, "kT = 10 eV": 2.4e-13}, "agreement": "Its first level, at 8.61 eV, is 4% above ωB97M-V's vertical ionisation energy. Its peak is 14% above that on Hartree–Fock's levels, and its rate at kT = 3 eV is 38% above theirs."}, "in_ωB97M-V": {"dipole_moment_D": 1.1, "mean_polarisability_Å³": 23.9}, "atoms_in_ωB97X-D3(BJ)_Å": "Ti 0.000 0.000 0.000; H -1.405 -1.024 -0.007; C 1.339 -2.130 -1.473; C 1.449 -0.610 -1.327; C 2.871 -0.117 -1.078; H 1.886 -2.499 -2.360; H 0.294 -2.470 -1.576; H 1.766 -2.645 -0.595; H 1.044 -0.126 -2.243; H 2.915 0.978 -0.959; H 3.295 -0.566 -0.164; H 3.551 -0.383 -1.909; C 1.783 1.184 2.273; C 0.757 0.125 1.898; C 1.222 -1.316 2.135; H 2.095 1.101 3.331; H 1.390 2.203 2.128; H 2.696 1.091 1.660; H -0.196 0.293 2.446; H 1.306 -1.555 3.210; H 2.211 -1.495 1.681; H 0.522 -2.061 1.709; C 0.508 2.859 -1.003; C -0.582 1.886 -0.563; C -1.471 2.424 0.562; H 1.079 2.477 -1.865; H 0.089 3.840 -1.295; H 1.229 3.049 -0.188; H -1.223 1.616 -1.432; H -2.199 1.672 0.916; H -2.057 3.304 0.238; H -0.869 2.738 1.431", "notes_on_the_results": {"doubts": ["In the reference determinant of B2GP-PLYP-D3(BJ), TiH(iPr)3⁺ at the neutral's structure is a mixture of spins (⟨S²⟩ is 0.99, against 0.75 for a pure doublet), which makes B2GP-PLYP-D3(BJ) less sure."]}, "run_times": ["ωB97X-D3(BJ) relaxations of a neutral species, with its vibrations, and its single points in four functionals and with spin–orbit coupling, and its ions at that structure, its Hartree–Fock orbitals and its dipole in small fields, in PySCF (32 atoms): 1,397 s on 16 vCPUs (AMD EPYC).", "ωB97X-D3(BJ) single points of a neutral and its cation, with the neutral's Hartree–Fock orbitals and G0W0 levels, in PySCF (32 atoms): 264 s on 16 vCPUs (AMD EPYC)."]}